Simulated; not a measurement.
{"formula": "Nb2NiSe2S4", "space_group": "C2/m", "property": "Bader charges", "method": {"name": "r²SCAN+rVV10, with Bader's analysis of the density", "program": "our DFT code", "known_error": "In our tests on over 100 crystals, our DFT code's and VASP's mean charges of an element differed by 0.01 e in the median, and by about 0.3 e at most, in perchlorates, where our DFT code's match a calculation with all the electrons."}, "notes": ["A Bader charge is not an oxidation state: in a salt it's usually smaller, and in an alloy it also counts how the atoms share the space.", "Our own script averages the atoms' charges, and gives any maximum of the density on a bond between two like atoms of a non-metal or metalloid to those atoms.", "Electrons between the atoms, as in an electride, count as an atom's unless the density has a maximum there."], "values": {"mean_charges_e": {"Ni": 0.49, "Nb": 1.81, "Se": -0.63, "S": -0.71}, "mean_basin_volumes_Å3": {"Ni": 12.0, "Nb": 12.2, "Se": 25.5, "S": 22.7}}, "structure": {"cell": {"a": 12.154, "b": 3.301, "c": 9.996, "beta": 117.13}, "sites": [["Ni", "2a", 0, 0, 0], ["Nb", "4i", 0.3268, 0, 0.7221], ["Se", "4i", 0.3461, 0, 0.4598], ["S", "4i", 0.0048, 0, 0.2227], ["S", "4i", 0.2021, 0, 0.1134]], "relaxed_in": "r²SCAN+rVV10", "starting_structure": "a calculated one from the Open Quantum Materials Database"}, "ground_state": {"method": "r²SCAN+rVV10", "program": "our DFT code", "energy_above_hull_meV_per_atom": 35, "magnetic_order": "none"}, "run_times": {"this_property": ["Our DFT code, r²SCAN+rVV10 single point with Bader charges (9 atoms, 480 k-points): 17 s on 16 vCPUs (AMD EPYC)."]}}